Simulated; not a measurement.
{"formula": "Cd4Al6O12S", "space_group": "I-43m", "property": "spin–orbit splittings at the band edges", "method": {"name": "r²SCAN with spin–orbit coupling", "program": "dft", "known_error": "In our tests on 11 semiconductors with no atom heavier than tellurium, r²SCAN's split-off energies were typically 5% under the measured ones (in Carrier and Wei, arXiv:cond-mat/0403409), while its gaps are usually too narrow, and its spin splittings have had only one test against measurement (Sakano et al., arXiv:1205.3005)."}, "notes": ["The bands, and so the gap, were made self-consistent with spin–orbit coupling, with no atom moved.", "The remaining notes are on the crystal's structure and ground state.", "The gap in r²SCAN is typically 20 to 30% too narrow, by our tests."], "structure": {"cell": {"a": 8.843}, "sites": [["Cd", "8c", 0.1659, 0.1659, 0.1659], ["Al", "12d", 0.25, 0.5, 0], ["O", "24g", 0.1404, 0.1404, 0.4126], ["S", "2a", 0, 0, 0]], "relaxed_in": "r²SCAN", "starting_structure": "a calculated one from the Materials Project"}, "values": {"r²SCAN_gap_without_the_coupling_eV": 3.37, "r²SCAN_gap_with_the_coupling_eV": 3.36, "valence_top_at": "H", "conduction_bottom_at": "Γ", "valence_split_off_energy_eV": 0.007, "valence_spin_splitting_meV": 0, "valence_spin_splitting_coefficient_α_eV_Å": "under 0.05", "conduction_spin_splitting_meV": 0, "conduction_spin_splitting_coefficient_α_eV_Å": "under 0.05"}, "ground_state": {"method": "r²SCAN", "program": "dft", "energy_above_hull_meV_per_atom": 0, "magnetic_order": "none"}, "notes_on_the_results": {"notes": ["Without the coupling, the valence edge at H is a threefold level. With it, the edge there is twofold, counting spins, and a fourfold level lies 7.4 meV lower, which is the split-off energy. The coupling has the reverse of its sign in p orbitals, so papers often give this energy a minus sign.", "Without the coupling, the conduction edge isn't a threefold level that lies clear of the other bands, so it gets no split-off energy.", "Spins at the valence edge: the band's two branches lie within 1 meV of each other. Near H they have no splitting that is linear in k, or one with a coefficient under 0.05 eV Å.", "Spins at the conduction edge: the band's two branches lie within 1 meV of each other. Near Γ they have no splitting that is linear in k, or one with a coefficient under 0.05 eV Å."]}, "run_times": {"this_property": ["r²SCAN+SOC single point with band energies (23 atoms, 3×3×3 k-mesh, with a search for the band edges over many further k-points): 36 s on 16 vCPUs (AMD EPYC)."]}}